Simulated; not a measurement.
{"material": "amorphous As₁₄Si₅Te₈₁", "family": "infrared chalcogenide glasses", "design": {"base": "Te", "second": "Si", "second_percent": 5, "third": "As", "third_percent": 14, "fourth": null, "fourth_percent": 0}, "nominal_atomic_percent": {"As": 14.0, "Si": 5.0, "Te": 81.0}, "method": "One cell of this glass, which learned potentials quenched from the melt and DFT then relaxed. One cell's values scatter about the glass's. The melts were cooled under a load, which was chosen to bring six trial glasses near their measured densities. So fast a quench leaves more disorder than a real glass has, and the composition may really crystallise or unmix. VASP then calculated the cells in r²SCAN+rVV10 at one k-point, without spin. A cell counts as relaxed if no force is over 0.15 eV/Å. A learned potential proposes how the ions follow a strain or a field, and directions in which it slides are pinned. That can leave one cell's modulus a fifth too high. The moduli are Voigt's averages, an upper bound. Neighbours are counted within 0.4 Å of the sum of their covalent radii but not across four-membered rings, and their means are over the atoms. The mean bond length averages each kind of bond's median. The formation energy is from the elements' crystals and molecules, whose runs had their own cutoff and k-meshes, with no correction. The electrons' responses are plain r²SCAN's. The spectrum is of independent electrons on a finer mesh, with the empty bands raised by HSE06's shift. Tauc's line is fitted where α is 100,000 to 400,000 per cm. The index is at 1550 nm, from that spectrum alone. The index leaves out the defects' absorption, below the Tauc gap or under 0.25 eV in r²SCAN. A nearly gapless cell's index can be a fifth from the others'.", "check_against_measurements": {"summary": "Against measurements on chalcogenide films and glasses, this method's mean error, and its root-mean-square error in a change, were: density 3% low and 4% (32 cases, and 1 with no value); Young's modulus 14% low and 20% (32 cases); index 7% high and 11% (18 cases); dielectric constant κ 4% high and 24% (8 cases, and 2 with no value); Tauc gap 22% low and 29% (27 cases). Over amorphous materials of all sorts, they were 1% high and 2% for 50 bond lengths, and 1% high and 13% for 53 coordination numbers. Between like materials the Tauc gap did no better than predicting no change. There were too few cases to judge dielectric constant κ. No formation energy or thermal conductivity was compared.", "properties": {"density": {"bar": "met", "least_change_taken_as_resolved": "10%"}, "Young's modulus": {"bar": "missed, with an error in a change of 20%, against a bar of 13% and 44% for predicting no change", "least_change_taken_as_resolved": "22%"}, "refractive index": {"bar": "missed, with an error in a change of 11%, against a bar of 3.5% and 22% for predicting no change", "least_change_taken_as_resolved": "13%"}, "mean bond length": {"bar": "missed, with an error in a change of 2.7% among films, against a bar of 2% and 22% for predicting no change", "least_change_taken_as_resolved": "4%"}, "mean coordination number": {"bar": "missed, with an error in a change of 13% (15% among films), against a bar of 10% and 69% for predicting no change", "least_change_taken_as_resolved": "17%"}}, "failed": {"Tauc gap, between like materials": "an error in a change of 29%, against a bar of 9% and 24% for predicting no change"}}, "atoms_in_the_cell": {"As": 14, "Si": 5, "Te": 81}, "density_g_per_cm3": 5.387, "youngs_modulus_gpa": 18.206, "mean_coordination": 2.32, "mean_bond_length_angstrom": 2.715, "formation_energy_ev_per_atom": 0.114, "bulk_modulus_gpa": 14.47, "shear_modulus_gpa": 7.055, "failures": [], "structure_from_the_learned_potential": {"cubic_cell_side_angstrom": 14.979, "positions_angstrom": {"As": [[8.8, 3.242, 9.535], [14.035, 0.575, 5.337], [8.966, 8.676, 2.456], [2.609, 2.759, 1.033], [8.522, 14.652, 14.094], [9.875, 11.444, 8.371], [3.744, 7.816, 6.605], [1.73, 7.752, 8.165], [6.85, 9.997, 2.296], [0.986, 2.074, 4.973], [2.337, 7.041, 13.423], [8.576, 6.236, 2.096], [3.868, 11.811, 14.928], [4.339, 13.859, 11.723]], "Si": [[0.625, 0.499, 10.651], [9.886, 9.938, 12.038], [1.205, 5.654, 0.041], [5.97, 1.692, 1.937], [6.098, 9.595, 12.594]], "Te": [[6.168, 1.456, 7.235], [0.448, 11.516, 9.021], [6.533, 14.21, 5.503], [0.434, 9.06, 10.843], [8.617, 8.189, 5.031], [6.045, 0.905, 11.146], [9.396, 10.804, 14.374], [2.473, 5.136, 2.157], [8.909, 2.284, 14.387], [10.035, 5.441, 8.67], [13.712, 9.601, 3.37], [10.756, 11.993, 10.797], [11.161, 6.232, 2.688], [0.783, 5.528, 7.108], [9.27, 13.056, 2.402], [2.716, 5.167, 10.034], [3.07, 11.324, 8.022], [5.661, 8.24, 3.854], [11.616, 9.768, 0.937], [2.049, 2.083, 7.335], [5.027, 2.706, 14.782], [2.548, 0.39, 3.499], [11.231, 5.273, 11.796], [0.878, 14.67, 8.276], [10.051, 8.858, 8.312], [10.99, 13.782, 14.394], [2.776, 1.18, 11.745], [11.668, 10.444, 5.094], [4.06, 9.494, 11.111], [5.375, 4.682, 8.801], [0.772, 3.332, 14.174], [7.108, 4.656, 11.02], [4.537, 2.512, 3.871], [14.512, 7.269, 4.778], [0.453, 6.303, 11.724], [7.341, 11.897, 9.136], [8.469, 14.586, 11.416], [0.134, 9.315, 6.704], [14.464, 13.55, 11.846], [6.185, 10.481, 7.116], [14.835, 13.083, 4.954], [5.769, 7.817, 8.271], [11.917, 8.421, 12.167], [12.753, 8.864, 9.509], [12.207, 14.414, 8.441], [8.369, 2.304, 2.251], [2.521, 11.327, 12.7], [10.406, 2.533, 11.489], [4.397, 13.577, 9.039], [13.553, 0.698, 2.761], [5.332, 8.715, 14.853], [12.888, 2.339, 8.407], [11.587, 5.004, 14.531], [3.091, 11.035, 3.846], [3.75, 5.249, 5.971], [6.345, 4.904, 4.57], [5.708, 14.156, 1.839], [9.594, 0.222, 8.122], [8.757, 5.918, 14.495], [12.31, 1.302, 14.382], [2.96, 8.324, 2.872], [12.915, 5.3, 8.384], [4.144, 5.349, 12.49], [13.73, 10.977, 14.545], [12.159, 12.854, 3.809], [9.38, 14.465, 5.427], [3.899, 14.466, 14.676], [7.95, 8.493, 11.264], [14.056, 6.92, 0.402], [14.672, 14.811, 14.288], [7.945, 3.191, 6.087], [3.195, 13.662, 5.572], [6.498, 11.967, 13.182], [14.27, 2.609, 10.819], [0.717, 9.3, 0.696], [12.182, 3.137, 2.727], [1.728, 12.122, 1.714], [5.783, 5.989, 0.117], [12.696, 3.86, 5.435], [10.383, 5.781, 5.359], [7.929, 11.543, 4.264]]}}, "structure_relaxed_by_dft": {"cubic_cell_side_angstrom": 15.259, "positions_angstrom": {"As": [[9.085, 3.422, 10.101], [14.061, 0.633, 5.443], [9.06, 8.839, 2.81], [2.483, 2.719, 1.057], [8.658, 0.03, 14.409], [10.105, 11.727, 8.594], [4.328, 7.907, 6.326], [1.598, 8.342, 8.297], [6.914, 10.145, 2.648], [0.762, 2.092, 5.098], [2.396, 7.075, 13.526], [8.914, 6.384, 2.244], [4.551, 11.769, 14.519], [4.429, 14.394, 11.606]], "Si": [[0.623, 0.493, 10.871], [10.209, 10.003, 12.357], [1.268, 5.724, 15.17], [5.784, 1.478, 1.968], [6.464, 9.608, 12.719]], "Te": [[6.482, 1.648, 7.358], [0.416, 11.846, 9.262], [6.778, 14.774, 5.578], [0.589, 9.043, 10.715], [8.543, 8.241, 5.334], [6.147, 1.176, 11.376], [9.722, 10.837, 14.712], [2.537, 5.163, 2.053], [9.054, 2.633, 14.885], [10.264, 5.659, 9.286], [13.961, 9.718, 3.459], [10.739, 12.155, 11.126], [11.397, 6.513, 3.115], [0.881, 5.934, 7.638], [9.26, 13.197, 2.492], [2.938, 5.361, 10.072], [3.085, 11.664, 8.381], [5.729, 8.033, 3.823], [11.809, 9.678, 1.01], [1.919, 2.061, 7.421], [4.853, 2.557, 15.133], [2.198, 0.353, 3.508], [11.641, 5.667, 12.228], [0.693, 14.982, 8.469], [10.468, 9.153, 8.188], [11.069, 14.239, 14.743], [2.826, 1.281, 11.848], [11.887, 10.772, 5.053], [4.536, 9.456, 11.119], [5.604, 4.816, 8.859], [0.759, 3.375, 14.408], [7.133, 4.838, 11.255], [4.383, 2.267, 4.001], [14.726, 7.544, 5.07], [0.538, 6.323, 11.796], [7.543, 11.961, 9.18], [8.592, 15.226, 11.746], [14.971, 9.671, 6.919], [14.983, 13.728, 12.153], [6.272, 10.683, 7.126], [14.839, 13.323, 5.258], [6.224, 7.847, 8.096], [12.356, 8.668, 12.304], [12.986, 9.093, 9.402], [12.395, 14.732, 8.613], [8.185, 2.095, 2.377], [2.977, 11.381, 12.437], [10.627, 2.884, 12.143], [4.365, 14.022, 8.972], [13.725, 0.911, 2.834], [5.799, 8.628, 14.992], [12.621, 2.4, 8.918], [12.531, 5.112, 14.92], [2.711, 10.828, 4.189], [3.918, 5.343, 5.974], [6.287, 4.6, 4.403], [5.484, 14.183, 1.921], [9.761, 0.22, 8.264], [9.484, 6.363, 14.966], [12.717, 1.259, 14.693], [3.113, 8.408, 2.786], [13.034, 5.376, 8.647], [4.14, 5.27, 12.661], [13.657, 11.36, 15.013], [11.976, 13.012, 3.447], [9.599, 14.715, 5.559], [4.033, 14.352, 14.762], [8.36, 8.499, 11.497], [14.367, 7.041, 0.376], [15.047, 15.029, 14.599], [8.124, 3.545, 6.222], [2.34, 13.68, 5.568], [6.84, 12.078, 13.158], [14.585, 2.662, 10.96], [0.809, 10.217, 0.353], [11.956, 3.001, 3.198], [2.155, 12.169, 1.81], [6.71, 6.053, 14.807], [12.636, 3.614, 5.886], [10.43, 6.035, 5.662], [7.972, 11.762, 4.564]]}}, "run_times": ["melt and quench on a learned NEP in LAMMPS, and an anneal on PET-MAD-S 1.6, 6 runs (100 atoms): 954 to 1,013 s each on 4 vCPUs (AMD EPYC).", "r²SCAN+rVV10 relaxation in VASP, 6 runs (100 atoms): 1,065 to 3,232 s each on 16 vCPUs (AMD EPYC, Intel Xeon).", "a step, with no result, 4 runs: 113 to 9,987 s each on 16 vCPUs (AMD EPYC, Intel Xeon).", "r²SCAN+rVV10 elastic constants in VASP, 6 runs (100 atoms): 1,288 to 1,732 s each on 16 vCPUs (AMD EPYC).", "HSE06 levels in VASP, 4 runs (100 atoms): 260 to 322 s each on 16 vCPUs (AMD EPYC).", "r²SCAN optical spectrum in VASP, 4 runs (100 atoms): 667 to 945 s each on 16 vCPUs (AMD EPYC, Intel Xeon)."]}